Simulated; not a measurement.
{"material": "monolayer SnS₂ on Ru(10-11)", "family": "contacts to monolayer semiconductors", "design": {"channel": "SnS2", "contact": "Ru", "face": "(10-11)"}, "system": "monolayer SnS₂ on Ru(10-11)", "channel": "SnS₂", "contact": "Ru", "contact_structure": "hcp", "contact_face": "(10-11)", "method": "One unstrained sheet on a slab of the contact, relaxed in r²SCAN+rVV10 by our DFT code, with 0.1 eV of Gaussian smearing, from a structure that the learned potential PET-MAD had chosen and relaxed. The free sheet's HSE06 band edges, with spin–orbit shifts from r²SCAN in VASP, are placed by the electrostatic potential at the sheet's innermost atoms. The values are the cells' weighted mean.", "check_against_measurements": {"summary": "Against published spectra of 18 monolayers on clean conductors (such as those of Bruix et al.), hole barriers were 0.20 eV off (root mean square, and 0.64 at worst), and the change from one channel to another 0.13 eV off, while three monolayer transistors' electron barriers (Xing et al. and Liu et al.) were 0.16 to 0.63 eV under the calculated ones. The change from one contact to another is much less sure: in those spectra it was 0.23 eV off, no better than predicting no change (0.20), and in devices, mostly of thicker flakes that were calculated as one sheet, it was 0.34 eV off against 0.42, a gain that rests on one laboratory's series, with only 5 of 14 large calculated changes measured at half their size or more. One more measured contact gave no result, as its relaxation didn't settle. A later comparison, with one spectrum each of MoSSe, WSSe, PtTe₂, phosphorene, arsenene and PbI₂ (such as that of Sakano et al.), was worse: their hole barriers were 0.38 eV off (0.73 for phosphorene), and a change of channel 0.41 eV, against 0.73 for predicting none. Beyond those, only the dichalcogenides of Mo and W, PtSe₂, InSe and GaSe were compared. The other properties, the metallic compounds and most of the other contacts weren't.", "properties": {"electron barrier": {"bar": "missed, with an error of 0.23 eV in a change of contact in spectra, against 0.20 for predicting no change, though it met the bar in devices and, over all the spectra, for a change of channel", "least_change_taken_as_resolved": "0.45 eV"}, "hole barrier": {"bar": "missed, with an error of 0.23 eV in a change of contact in spectra, against 0.20 for predicting no change, though it met the bar in devices and, over all the spectra, for a change of channel", "least_change_taken_as_resolved": "0.45 eV"}}, "failed": {"a barrier's change between two contacts, against spectra": "an error in a change of 0.23 eV, against a bar of 0.40 and 0.20 for predicting no change, though it beat that against devices"}}, "limits": "This is an ideal, clean and static contact to an undoped sheet, unlike a metal that is evaporated straight onto one. The free sheet's edges are moved rigidly, which leaves out the contact's screening of the gap and the mixing of their states. Barriers read from transistors can be far lower. Only pure Fe, Co and Ni have spin, and no charge density wave is looked for, though a contact's free top layer can relax into one. The sheet can shift one thin slab's work function by up to about 0.3 eV.", "caution": "Some of these results are doubtful; see the notes after them.", "definitions": "The electron barrier is the sheet's conduction edge less the Fermi level, and the hole barrier the Fermi level less its valence edge. The spacing is between the two facing planes of atoms. The work of separation parts the two without letting either relax.", "free_sheet": {"structure": "1T", "lattice_A": [3.655, 3.655], "ionisation_energy_eV": 7.399, "electron_affinity_eV": 4.935}, "values": {"electron_barrier_eV": 0.897, "hole_barrier_eV": 1.566, "work_function_of_slab_underside_eV": 5.062, "vacuum_level_change_on_adding_sheet_eV": 0.817, "rigid_work_of_separation_J_per_m2": 7.332, "spacing_between_outer_planes_A": 1.472}, "cells": [{"contact_thickness": "10 planes", "contact_strains": [0.0167, -0.0213], "area_A2": 104.13, "weight": 0.5, "values": {"electron_barrier_eV": 0.894, "hole_barrier_eV": 1.569, "work_function_of_slab_underside_eV": 5.059, "vacuum_level_change_on_adding_sheet_eV": 0.817, "rigid_work_of_separation_J_per_m2": 7.316, "spacing_between_outer_planes_A": 1.474}, "largest_force_eV_per_A": 0.018, "structure_from_learned_potential": {"cell_A": [[10.966, 0.0, 0.0], [-5.483, 9.496, 0.0], [0.0, 0.0, 28.865]], "symbols": ["Sn", "S", "S", "Sn", "S", "S", "Sn", "S", "S", "Sn", "S", "S", "Sn", "S", "S", "Sn", "S", "S", "Sn", "S", "S", "Sn", "S", "S", "Sn", "S", "S", "Ru", "Ru", "Ru", "Ru", "Ru", "Ru", "Ru", "Ru", "Ru", "Ru", "Ru", "Ru", "Ru", "Ru", "Ru", "Ru", "Ru", "Ru", "Ru", "Ru", "Ru", "Ru", "Ru", "Ru", "Ru", "Ru", "Ru", "Ru", "Ru", "Ru", "Ru", "Ru", "Ru", "Ru", "Ru", "Ru", "Ru", "Ru", "Ru", "Ru", "Ru", "Ru", "Ru", "Ru", "Ru", "Ru", "Ru", "Ru", "Ru", "Ru", "Ru", "Ru", "Ru", "Ru", "Ru", "Ru", "Ru", "Ru", "Ru", "Ru", "Ru", "Ru", "Ru", "Ru", "Ru", "Ru", "Ru", "Ru", "Ru", "Ru", "Ru", "Ru", "Ru", "Ru", "Ru", "Ru", "Ru", "Ru", "Ru", "Ru"], "positions_A": [[6.28, 4.673, 20.287], [6.319, 6.782, 21.75], [8.757, 6.485, 16.766], [4.429, 7.862, 20.407], [4.459, 9.969, 21.865], [7.189, 9.149, 16.772], [2.611, 10.949, 20.383], [2.663, 13.137, 21.71], [2.867, 12.539, 17.1], [9.874, 4.637, 20.069], [9.909, 6.768, 21.508], [11.707, 6.303, 17.127], [8.023, 7.812, 20.106], [8.061, 9.956, 21.53], [10.315, 9.245, 17.224], [6.14, 10.934, 20.146], [6.269, 13.118, 21.492], [7.399, 12.374, 16.988], [13.656, 4.752, 20.211], [13.556, 6.767, 21.823], [16.358, 6.249, 17.008], [11.84, 7.91, 20.283], [11.676, 9.975, 21.818], [13.954, 8.451, 16.93], [9.97, 11.062, 20.228], [9.908, 13.14, 21.739], [10.773, 12.558, 16.743], [4.888, 1.164, 15.463], [3.453, 3.63, 15.444], [-0.021, 0.101, 15.417], [2.091, 5.915, 15.373], [-1.308, 2.362, 15.398], [0.857, 8.266, 15.807], [-2.653, 4.695, 15.461], [-4.067, 7.166, 15.522], [7.073, 2.469, 15.186], [5.673, 4.87, 15.186], [2.233, 1.333, 15.215], [4.27, 7.263, 15.266], [0.884, 3.66, 15.087], [8.407, 0.135, 15.041], [-0.468, 6.039, 15.176], [-1.825, 8.413, 15.337], [6.436, 0.55, 13.446], [5.065, 2.924, 13.446], [-3.845, 8.859, 13.446], [3.694, 5.298, 13.446], [0.267, 1.737, 13.446], [2.323, 7.672, 13.446], [-1.103, 4.111, 13.446], [-2.474, 6.485, 13.446], [8.65, 1.829, 13.105], [7.28, 4.203, 13.105], [3.853, 0.642, 13.105], [5.909, 6.577, 13.105], [2.482, 3.016, 13.105], [4.538, 8.951, 13.105], [1.111, 5.39, 13.105], [-0.259, 7.764, 13.105], [2.591, 9.41, 11.379], [6.703, 2.287, 11.379], [-2.207, 8.222, 11.379], [5.332, 4.661, 11.379], [1.905, 1.1, 11.379], [3.961, 7.035, 11.379], [0.535, 3.474, 11.379], [-0.836, 5.848, 11.379], [-0.677, 1.192, 11.041], [-2.048, 3.566, 11.041], [5.491, 0.005, 11.041], [-3.419, 5.94, 11.041], [4.12, 2.379, 11.041], [-4.789, 8.314, 11.041], [2.749, 4.753, 11.041], [1.379, 7.127, 11.041], [4.229, 8.772, 9.29], [8.341, 1.65, 9.29], [-0.569, 7.585, 9.29], [6.97, 4.024, 9.29], [3.543, 0.463, 9.29], [5.599, 6.398, 9.29], [2.173, 2.837, 9.29], [0.802, 5.211, 9.29], [0.961, 0.555, 8.976], [-0.41, 2.929, 8.976], [1.646, 8.864, 8.976], [-1.781, 5.303, 8.976], [5.758, 1.742, 8.976], [-3.151, 7.677, 8.976], [4.387, 4.116, 8.976], [3.017, 6.49, 8.976], [5.867, 8.135, 7.282], [9.979, 1.013, 7.282], [1.069, 6.948, 7.282], [8.608, 3.387, 7.282], [-0.302, 9.322, 7.282], [7.237, 5.761, 7.282], [3.811, 2.2, 7.282], [2.44, 4.574, 7.282], [-2.884, 9.414, 7.0], [1.228, 2.292, 7.0], [3.284, 8.227, 7.0], [-0.143, 4.666, 7.0], [7.396, 1.105, 7.0], [-1.513, 7.04, 7.0], [6.025, 3.479, 7.0], [4.655, 5.853, 7.0]]}, "structure_after_dft": {"cell_A": [[10.966, 0.0, 0.0], [-5.483, 9.496, 0.0], [0.0, 0.0, 28.865]], "symbols": ["Sn", "S", "S", "Sn", "S", "S", "Sn", "S", "S", "Sn", "S", "S", "Sn", "S", "S", "Sn", "S", "S", "Sn", "S", "S", "Sn", "S", "S", "Sn", "S", "S", "Ru", "Ru", "Ru", "Ru", "Ru", "Ru", "Ru", "Ru", "Ru", "Ru", "Ru", "Ru", "Ru", "Ru", "Ru", "Ru", "Ru", "Ru", "Ru", "Ru", "Ru", "Ru", "Ru", "Ru", "Ru", "Ru", "Ru", "Ru", "Ru", "Ru", "Ru", "Ru", "Ru", "Ru", "Ru", "Ru", "Ru", "Ru", "Ru", "Ru", "Ru", "Ru", "Ru", "Ru", "Ru", "Ru", "Ru", "Ru", "Ru", "Ru", "Ru", "Ru", "Ru", "Ru", "Ru", "Ru", "Ru", "Ru", "Ru", "Ru", "Ru", "Ru", "Ru", "Ru", "Ru", "Ru", "Ru", "Ru", "Ru", "Ru", "Ru", "Ru", "Ru", "Ru", "Ru", "Ru", "Ru", "Ru", "Ru", "Ru"], "positions_A": [[6.309, 4.669, 20.15], [6.32, 6.747, 21.671], [8.72, 6.466, 16.767], [4.485, 7.851, 20.249], [4.464, 9.952, 21.727], [7.1, 9.175, 16.818], [2.607, 10.897, 20.217], [2.68, 13.082, 21.556], [2.826, 12.53, 17.098], [9.917, 4.647, 19.989], [9.931, 6.73, 21.513], [11.676, 6.25, 17.122], [8.068, 7.804, 20.105], [8.077, 9.956, 21.516], [10.275, 9.209, 17.172], [6.187, 10.936, 20.066], [6.31, 13.121, 21.414], [7.383, 12.368, 16.993], [13.672, 4.739, 20.059], [13.592, 6.767, 21.656], [16.366, 6.263, 16.997], [11.798, 7.892, 20.202], [11.695, 9.968, 21.721], [13.859, 8.369, 16.915], [9.958, 11.039, 20.153], [9.933, 13.146, 21.61], [10.734, 12.56, 16.732], [4.873, 1.154, 15.456], [3.422, 3.616, 15.452], [-0.058, 0.114, 15.41], [2.085, 5.908, 15.377], [-1.338, 2.356, 15.401], [0.8, 8.215, 15.774], [-2.667, 4.675, 15.46], [-4.064, 7.181, 15.536], [7.053, 2.456, 15.196], [5.645, 4.881, 15.184], [2.209, 1.325, 15.223], [4.264, 7.258, 15.279], [0.854, 3.636, 15.119], [8.383, 0.122, 15.095], [-0.484, 6.005, 15.172], [-1.822, 8.401, 15.26], [6.436, 0.55, 13.457], [5.065, 2.924, 13.457], [-3.845, 8.859, 13.457], [3.694, 5.298, 13.457], [0.267, 1.737, 13.457], [2.323, 7.672, 13.457], [-1.103, 4.111, 13.457], [-2.474, 6.485, 13.457], [8.65, 1.829, 13.108], [7.28, 4.203, 13.108], [3.853, 0.642, 13.108], [5.909, 6.577, 13.108], [2.482, 3.016, 13.108], [4.538, 8.951, 13.108], [1.111, 5.39, 13.108], [-0.259, 7.764, 13.108], [2.591, 9.41, 11.4], [6.703, 2.287, 11.4], [-2.207, 8.222, 11.4], [5.332, 4.661, 11.4], [1.905, 1.1, 11.4], [3.961, 7.035, 11.4], [0.535, 3.474, 11.4], [-0.836, 5.848, 11.4], [-0.677, 1.192, 11.059], [-2.048, 3.566, 11.059], [5.491, 0.005, 11.059], [-3.419, 5.94, 11.059], [4.12, 2.379, 11.059], [-4.789, 8.314, 11.059], [2.749, 4.753, 11.059], [1.379, 7.127, 11.059], [4.229, 8.772, 9.323], [8.341, 1.65, 9.323], [-0.569, 7.585, 9.323], [6.97, 4.024, 9.323], [3.543, 0.463, 9.323], [5.599, 6.398, 9.323], [2.173, 2.837, 9.323], [0.802, 5.211, 9.323], [0.961, 0.555, 8.996], [-0.41, 2.929, 8.996], [1.646, 8.864, 8.996], [-1.781, 5.303, 8.996], [5.758, 1.742, 8.996], [-3.151, 7.677, 8.996], [4.387, 4.116, 8.996], [3.017, 6.49, 8.996], [5.867, 8.135, 7.334], [9.979, 1.013, 7.334], [1.069, 6.948, 7.334], [8.608, 3.387, 7.334], [-0.302, 9.322, 7.334], [7.237, 5.761, 7.334], [3.811, 2.2, 7.334], [2.44, 4.574, 7.334], [-2.884, 9.414, 7.045], [1.228, 2.292, 7.045], [3.284, 8.227, 7.045], [-0.143, 4.666, 7.045], [7.396, 1.105, 7.045], [-1.513, 7.04, 7.045], [6.025, 3.479, 7.045], [4.655, 5.853, 7.045]]}}, {"contact_thickness": "12 planes", "contact_strains": [0.0167, -0.0213], "area_A2": 104.13, "weight": 0.5, "values": {"electron_barrier_eV": 0.9, "hole_barrier_eV": 1.563, "work_function_of_slab_underside_eV": 5.064, "vacuum_level_change_on_adding_sheet_eV": 0.818, "rigid_work_of_separation_J_per_m2": 7.347, "spacing_between_outer_planes_A": 1.471}, "largest_force_eV_per_A": 0.018, "structure_from_learned_potential": {"cell_A": [[10.966, 0.0, 0.0], [-5.483, 9.496, 0.0], [0.0, 0.0, 30.942]], "symbols": ["Sn", "S", "S", "Sn", "S", "S", "Sn", "S", "S", "Sn", "S", "S", "Sn", "S", "S", "Sn", "S", "S", "Sn", "S", "S", "Sn", "S", "S", "Sn", "S", "S", "Ru", "Ru", "Ru", "Ru", "Ru", "Ru", "Ru", "Ru", "Ru", "Ru", "Ru", "Ru", "Ru", "Ru", "Ru", "Ru", "Ru", "Ru", "Ru", "Ru", "Ru", "Ru", "Ru", "Ru", "Ru", "Ru", "Ru", "Ru", "Ru", "Ru", "Ru", "Ru", "Ru", "Ru", "Ru", "Ru", "Ru", "Ru", "Ru", "Ru", "Ru", "Ru", "Ru", "Ru", "Ru", "Ru", "Ru", "Ru", "Ru", "Ru", "Ru", "Ru", "Ru", "Ru", "Ru", "Ru", "Ru", "Ru", "Ru", "Ru", "Ru", "Ru", "Ru", "Ru", "Ru", "Ru", "Ru", "Ru", "Ru", "Ru", "Ru", "Ru", "Ru", "Ru", "Ru", "Ru", "Ru", "Ru", "Ru", "Ru", "Ru", "Ru", "Ru", "Ru", "Ru", "Ru", "Ru", "Ru", "Ru", "Ru", "Ru", "Ru", "Ru", "Ru", "Ru", "Ru"], "positions_A": [[-0.729, 1.137, 22.285], [-0.832, 3.187, 23.832], [1.939, 2.724, 19.07], [-2.591, 4.285, 22.319], [-2.683, 6.312, 23.902], [-0.874, 4.239, 18.805], [-4.385, 7.466, 22.353], [-4.522, 9.527, 23.89], [-2.819, 9.047, 19.002], [2.832, 1.089, 22.491], [2.835, 3.257, 23.859], [5.349, 2.83, 18.842], [0.996, 4.271, 22.387], [1.038, 6.416, 23.794], [3.834, 5.528, 18.832], [-0.881, 7.456, 22.466], [-0.809, 9.555, 23.942], [0.65, 6.895, 19.166], [6.345, 1.045, 22.222], [6.459, 3.192, 23.622], [8.24, 1.407, 19.049], [4.574, 4.216, 22.206], [4.623, 6.383, 23.591], [6.995, 5.501, 19.286], [2.763, 7.406, 22.144], [2.817, 9.551, 23.558], [5.144, 8.184, 19.195], [4.877, 1.112, 17.483], [3.49, 3.577, 17.59], [-0.004, 0.043, 17.435], [2.062, 6.034, 17.526], [-1.3, 2.362, 17.507], [0.711, 8.366, 17.462], [-2.717, 4.846, 17.526], [-4.062, 7.305, 17.883], [7.065, 2.46, 17.278], [5.689, 4.903, 17.393], [2.263, 1.246, 17.334], [4.313, 7.259, 17.242], [0.886, 3.66, 17.248], [8.408, 0.123, 17.15], [-0.486, 6.074, 17.251], [-1.846, 8.397, 17.105], [6.436, 0.55, 15.512], [5.065, 2.924, 15.512], [-3.845, 8.859, 15.512], [3.694, 5.298, 15.512], [0.267, 1.737, 15.512], [2.323, 7.672, 15.512], [-1.103, 4.111, 15.512], [-2.474, 6.485, 15.512], [8.65, 1.829, 15.17], [7.28, 4.203, 15.17], [3.853, 0.642, 15.17], [5.909, 6.577, 15.17], [2.482, 3.016, 15.17], [4.538, 8.951, 15.17], [1.111, 5.39, 15.17], [-0.259, 7.764, 15.17], [2.591, 9.41, 13.439], [6.703, 2.287, 13.439], [-2.207, 8.222, 13.439], [5.332, 4.661, 13.439], [1.905, 1.1, 13.439], [3.961, 7.035, 13.439], [0.535, 3.474, 13.439], [-0.836, 5.848, 13.439], [-0.677, 1.192, 13.097], [-2.048, 3.566, 13.097], [5.491, 0.005, 13.097], [-3.419, 5.94, 13.097], [4.12, 2.379, 13.097], [-4.789, 8.314, 13.097], [2.749, 4.753, 13.097], [1.379, 7.127, 13.097], [4.229, 8.772, 11.386], [8.341, 1.65, 11.386], [-0.569, 7.585, 11.386], [6.97, 4.024, 11.386], [3.543, 0.463, 11.386], [5.599, 6.398, 11.386], [2.173, 2.837, 11.386], [0.802, 5.211, 11.386], [0.961, 0.555, 11.04], [-0.41, 2.929, 11.04], [1.646, 8.864, 11.04], [-1.781, 5.303, 11.04], [5.758, 1.742, 11.04], [-3.151, 7.677, 11.04], [4.387, 4.116, 11.04], [3.017, 6.49, 11.04], [5.867, 8.135, 9.289], [9.979, 1.013, 9.289], [1.069, 6.948, 9.289], [8.608, 3.387, 9.289], [-0.302, 9.322, 9.289], [7.237, 5.761, 9.289], [3.811, 2.2, 9.289], [2.44, 4.574, 9.289], [-2.884, 9.414, 8.976], [1.228, 2.292, 8.976], [3.284, 8.227, 8.976], [-0.143, 4.666, 8.976], [7.396, 1.105, 8.976], [-1.513, 7.04, 8.976], [6.025, 3.479, 8.976], [4.655, 5.853, 8.976], [-3.461, 7.498, 7.283], [0.651, 0.376, 7.283], [2.707, 6.311, 7.283], [-0.72, 2.75, 7.283], [1.336, 8.685, 7.283], [-2.09, 5.124, 7.283], [5.449, 1.563, 7.283], [4.078, 3.937, 7.283], [-1.246, 8.777, 7.0], [2.866, 1.655, 7.0], [4.922, 7.59, 7.0], [1.495, 4.029, 7.0], [9.034, 0.468, 7.0], [0.124, 6.403, 7.0], [7.663, 2.842, 7.0], [6.293, 5.216, 7.0]]}, "structure_after_dft": {"cell_A": [[10.966, 0.0, 0.0], [-5.483, 9.496, 0.0], [0.0, 0.0, 30.942]], "symbols": ["Sn", "S", "S", "Sn", "S", "S", "Sn", "S", "S", "Sn", "S", "S", "Sn", "S", "S", "Sn", "S", "S", "Sn", "S", "S", "Sn", "S", "S", "Sn", "S", "S", "Ru", "Ru", "Ru", "Ru", "Ru", "Ru", "Ru", "Ru", "Ru", "Ru", "Ru", "Ru", "Ru", "Ru", "Ru", "Ru", "Ru", "Ru", "Ru", "Ru", "Ru", "Ru", "Ru", "Ru", "Ru", "Ru", "Ru", "Ru", "Ru", "Ru", "Ru", "Ru", "Ru", "Ru", "Ru", "Ru", "Ru", "Ru", "Ru", "Ru", "Ru", "Ru", "Ru", "Ru", "Ru", "Ru", "Ru", "Ru", "Ru", "Ru", "Ru", "Ru", "Ru", "Ru", "Ru", "Ru", "Ru", "Ru", "Ru", "Ru", "Ru", "Ru", "Ru", "Ru", "Ru", "Ru", "Ru", "Ru", "Ru", "Ru", "Ru", "Ru", "Ru", "Ru", "Ru", "Ru", "Ru", "Ru", "Ru", "Ru", "Ru", "Ru", "Ru", "Ru", "Ru", "Ru", "Ru", "Ru", "Ru", "Ru", "Ru", "Ru", "Ru", "Ru", "Ru", "Ru"], "positions_A": [[-0.729, 1.155, 22.129], [-0.799, 3.208, 23.683], [1.955, 2.734, 19.051], [-2.612, 4.283, 22.225], [-2.668, 6.326, 23.789], [-0.891, 4.205, 18.79], [-4.417, 7.451, 22.272], [-4.495, 9.566, 23.726], [-2.946, 9.016, 18.969], [2.856, 1.14, 22.322], [2.822, 3.279, 23.747], [5.338, 2.762, 18.867], [1.016, 4.304, 22.222], [1.004, 6.454, 23.622], [3.79, 5.511, 18.83], [-0.925, 7.484, 22.282], [-0.814, 9.563, 23.794], [0.608, 6.869, 19.154], [6.381, 1.072, 22.135], [6.478, 3.194, 23.59], [8.237, 1.4, 19.052], [4.609, 4.263, 22.178], [4.611, 6.413, 23.586], [6.945, 5.479, 19.231], [2.803, 7.442, 22.058], [2.849, 9.578, 23.483], [5.09, 8.176, 19.18], [4.867, 1.082, 17.473], [3.503, 3.578, 17.595], [-0.005, 0.039, 17.437], [2.033, 6.044, 17.523], [-1.319, 2.342, 17.515], [0.691, 8.346, 17.455], [-2.732, 4.834, 17.513], [-4.132, 7.269, 17.835], [7.058, 2.43, 17.276], [5.676, 4.908, 17.325], [2.249, 1.256, 17.328], [4.281, 7.263, 17.229], [0.882, 3.638, 17.238], [8.375, 0.113, 17.175], [-0.511, 6.068, 17.249], [-1.869, 8.383, 17.146], [6.436, 0.55, 15.51], [5.065, 2.924, 15.51], [-3.845, 8.859, 15.51], [3.694, 5.298, 15.51], [0.267, 1.737, 15.51], [2.323, 7.672, 15.51], [-1.103, 4.111, 15.51], [-2.474, 6.485, 15.51], [8.65, 1.829, 15.171], [7.28, 4.203, 15.171], [3.853, 0.642, 15.171], [5.909, 6.577, 15.171], [2.482, 3.016, 15.171], [4.538, 8.951, 15.171], [1.111, 5.39, 15.171], [-0.259, 7.764, 15.171], [2.591, 9.41, 13.456], [6.703, 2.287, 13.456], [-2.207, 8.222, 13.456], [5.332, 4.661, 13.456], [1.905, 1.1, 13.456], [3.961, 7.035, 13.456], [0.535, 3.474, 13.456], [-0.836, 5.848, 13.456], [-0.677, 1.192, 13.109], [-2.048, 3.566, 13.109], [5.491, 0.005, 13.109], [-3.419, 5.94, 13.109], [4.12, 2.379, 13.109], [-4.789, 8.314, 13.109], [2.749, 4.753, 13.109], [1.379, 7.127, 13.109], [4.229, 8.772, 11.412], [8.341, 1.65, 11.412], [-0.569, 7.585, 11.412], [6.97, 4.024, 11.412], [3.543, 0.463, 11.412], [5.599, 6.398, 11.412], [2.173, 2.837, 11.412], [0.802, 5.211, 11.412], [0.961, 0.555, 11.067], [-0.41, 2.929, 11.067], [1.646, 8.864, 11.067], [-1.781, 5.303, 11.067], [5.758, 1.742, 11.067], [-3.151, 7.677, 11.067], [4.387, 4.116, 11.067], [3.017, 6.49, 11.067], [5.867, 8.135, 9.328], [9.979, 1.013, 9.328], [1.069, 6.948, 9.328], [8.608, 3.387, 9.328], [-0.302, 9.322, 9.328], [7.237, 5.761, 9.328], [3.811, 2.2, 9.328], [2.44, 4.574, 9.328], [-2.884, 9.414, 9.0], [1.228, 2.292, 9.0], [3.284, 8.227, 9.0], [-0.143, 4.666, 9.0], [7.396, 1.105, 9.0], [-1.513, 7.04, 9.0], [6.025, 3.479, 9.0], [4.655, 5.853, 9.0], [-3.461, 7.498, 7.34], [0.651, 0.376, 7.34], [2.707, 6.311, 7.34], [-0.72, 2.75, 7.34], [1.336, 8.685, 7.34], [-2.09, 5.124, 7.34], [5.449, 1.563, 7.34], [4.078, 3.937, 7.34], [-1.246, 8.777, 7.052], [2.866, 1.655, 7.052], [4.922, 7.59, 7.052], [1.495, 4.029, 7.052], [9.034, 0.468, 7.052], [0.124, 6.403, 7.052], [7.663, 2.842, 7.052], [6.293, 5.216, 7.052]]}}], "notes_on_the_results": {"notes": ["a bond in the sheet has changed by over 10%, so the barriers only say where the free sheet's edges would lie"]}, "run_times": ["starting structure from the learned potential PET-MAD, 2 runs (107 to 123 atoms): 175 to 195 s each on 16 vCPUs (AMD EPYC).", "r²SCAN+rVV10 relaxation in our DFT code, 2 runs (107 to 123 atoms): 383 to 1,137 s each on 60 vCPUs (AMD EPYC, Intel Xeon).", "r²SCAN+rVV10 single point in our DFT code, 2 runs (107 to 123 atoms): 184 to 319 s each on 60 vCPUs (AMD EPYC).", "r²SCAN+rVV10 single points on the whole and its two parts in our DFT code, 2 runs (107 to 123 atoms): 175 to 279 s each on 60 vCPUs (AMD EPYC, Intel Xeon)."]}